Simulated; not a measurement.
{"formula": "Mg8RhPd2", "space_group": "C2/m", "property": "optical response and colour of a metal", "method": {"name": "r²SCAN", "program": "dft", "known_error": "In our tests on 21 metals, its reflectance near 633 nm missed the measured one by 4 percentage points in the median, but by 19 to 28 in copper, TiN and AuAl₂, and in an earlier test by 38 in VN."}, "notes": ["The spectrum is that of independent particles, without local fields or spin–orbit coupling. The free electrons' damping isn't calculated, but taken as 0.1 eV. The transitions between bands are smeared by 0.1 eV, and their lifetimes, which would smooth peaks and dips, are left out.", "A reflectance is a flat surface's at normal incidence, and the colour is that of its mirror reflection in daylight. They and ε are means over polarisations. The film is free-standing and has that mean ε, and the sunlight is AM1.5G. The sphere is far smaller than the wavelength, and a value for a range is a mean over photon energy.", "The lowest plasmon is taken as the first energy at which ε₁ rises through zero with an ε₂ under 2, or under 5 if that zero is sharp. The strongest peak of energy loss can lie far higher. Over 8 eV ε₁ often grazes zero, so the plasmon can be many eV wide, and another zero could have counted. Its energy hasn't been tested against measurement."], "values": {"unscreened_plasma_energy_of_free_electrons_eV": 5.6, "least_unscreened_plasma_energy_over_polarisations_eV": 4.91, "polarisation_of_plasmon_and_onset": "in the direction in which the crystal conducts best", "lowest_plasmon_eV": 11.98, "interband_onset_eV": null, "reflectance_percent": {"450 nm": 65, "550 nm": 62, "633 nm": 73, "650 nm": 74}, "permittivity_at_633_nm": {"ε1": -13, "ε2": 11}, "interband_ε2": {"0.5 eV": 94, "0.75 eV": 59, "1 eV": 35, "1.25 eV": 22, "1.5 eV": 15, "2 eV": 10, "3 eV": 6.9, "5 eV": 3.2}, "plasmonic_quality_−ε1/ε2_at_633_nm": 1.2, "colour_CIELAB": {"L*": 84, "a*": 5, "b*": 1, "C*": 5}, "sunlight_absorbed_by_an_opaque_piece_percent": 25, "daylight_through_a_10_nm_film_percent": 34, "width_of_hyperbolic_range_eV": 0.0, "absorption_of_a_small_sphere_in_water_um2_per_um3": {"400 to 700 nm": 22, "700 to 1350 nm": 3.1}, "mean_interband_ε2_from_800_to_2500_nm": 41}, "structure": {"cell": {"a": 14.791, "b": 4.508, "c": 6.466, "beta": 111.27}, "sites": [["Mg", "4i", 0.1097, 0, 0.4374], ["Mg", "4i", 0.1642, 0, 0.9248], ["Mg", "4i", 0.3235, 0, 0.7576], ["Mg", "4i", 0.4745, 0, 0.2306], ["Rh", "2a", 0, 0, 0], ["Pd", "4i", 0.3079, 0, 0.3254]], "relaxed_in": "r²SCAN", "starting_structure": "a calculated one from the Alexandria database"}, "ground_state": {"method": "r²SCAN", "program": "dft", "energy_above_hull_meV_per_atom": 32, "magnetic_order": "none"}, "notes_on_the_results": {"notes": ["The free electrons' plasma energy is 5.60 eV (6.0 along b, 5.9 at 13° from c and 4.9 at 34° from a). The plasmon is given for light polarised in the direction in which the crystal conducts best. With the transitions between bands, the lowest plasmon lies at 11.98 eV, where that polarisation's ε₁ rises through zero and ε₂, with the free electrons' part, is 0.80.", "For light polarised in the direction in which the crystal conducts best, the ε₂ of the transitions between bands is already over 1 at 0.3 eV, the lowest energy that is looked at, so no onset is given. A clear window, in which it stays under 1 just above the plasmon, is looked for only where the plasmon lies under 5 eV.", "The absorption of a small sphere of it in water has no strong, clear peak between 0.5 and 5 eV, but rises to 158 μm² per μm³ by 5 eV. The sphere's plasmon needs ε₁ near −3.5 and a small ε₂."]}, "run_times": {"this_property": ["r²SCAN single point with independent-particle optics (11 atoms, 320 k-points, 80-point k-mesh for the optics, 143 bands, k·p interpolation between the k-points): 36 s on 16 vCPUs (AMD EPYC)."]}}